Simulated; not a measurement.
{"what": "The least recoil energy that knocks Cl off a surface, as in sputtering and in the ion step of plasma atomic layer etching", "surface": "bare NiAl(110), then modified (added Cl: 16 in the cell, or 17.3 per nm²)", "kick": "It's given to the Cl atom, along the outward normal.", "series": "Other records change the material, its ending, the modifier, its coverage, the kicked atoms or the angle.", "method": "Born–Oppenheimer molecular dynamics in plane-wave PAW DFT, with r²SCAN in VASP, a cutoff of 400 eV and no dipole correction. It has a shifted 2×2 mesh, Gaussian smearing of 0.2 eV, whose free energy it follows, and the PAW files Al, Cl and Ni.", "search": "The kicked atoms are given one common velocity, and the rest start still, at 0 K. Velocity Verlet moves them on VASP's forces, with no thermostat and a time step that keeps each move under about 0.1 Å. As bonds stretch, the electrons are solved again from spin-polarised starts, and a lower state is taken. A trial near the threshold then goes back to about where that state became the lower. The energy that it still gains is added to the outward motion of the kicked atoms and their ligands. A trial ends once the leading atom has turned back, or has come clear, with whatever it carries, by 2.5 Å more than the covalent radii's sum and at least 4 Å, or by 0.8 Å less once it's over the whole slab and pulled by under 0.2 eV/Å. One that does neither in 1.6 ps or 700 steps, or that nears the slab's next image, counts as not leaving. One that is clear counts as leaving if it has energy to spare. That is its kinetic energy along the normal, less the binding that remains and the numerical drift of the total energy, of which a hot molecule, or one with atoms that weren't kicked, is charged only its rise's share. The binding comes from the slab and the fragment calculated apart, each neutral and as it stands. Kicks are tried until one that takes it off and one that doesn't lie within 6%. That assumes that a stronger kick never does less, which can fail where the atom runs into others or can take them with it.", "limits": "This is one site and one direction, and counts only the first flight. What leaves is taken to be neutral, and the electrons stay in their lowest state that was found. Their total spin is free to change, which a real flight may be too quick for, and would then cost more. There are no vibrations, which would spread the threshold, and no spin–orbit coupling, which would lower it for a heavy open-shell atom. It isn't the ion energy at which sputtering begins, since an ion passes on only part of its energy, and that has to be turned outwards.", "check_against_measurements": "Three thresholds in r²SCAN were checked against electron-beam damage. A threshold's largest part is the energy to free an atom, which was checked by 24 elements' cohesive energies, without zero-point or spin–orbit terms. In r²SCAN those are a mean of 0.36 eV (6%) off, and the differences between elements 0.51 eV (25%), of which 94% have the right sign. The three thresholds meet the marks that were set beforehand, and those differences miss theirs, of 20%. Neither check has a surface of this sort, so it's unchecked.", "slab": "Al₃₂Ni₃₂Cl₁₆, over 92 Å². The slab was cut from the bulk crystal, with 4 atomic layers. The lowest 2 are held at the bulk's places. The modified layer is the lowest, in r²SCAN+rVV10 in our DFT code, of those that learned potentials proposed after 18,961 trial structures. A plasma leaves a layer that is less ordered, and often thicker. Its lattice is r²SCAN+rVV10's, from our DFT code. Its free atoms were relaxed in r²SCAN in VASP, to a largest force of 0.03 eV/Å.", "threshold_in_r²SCAN": {"no_threshold": "The search was stopped unfinished, for want of computing time. A kick of 6.56 eV took the Cl off, as Cl₃Al. The threshold may be much lower."}, "the_kicked_atoms": {"about": "In r²SCAN, before the kick. Bonds are judged by distance, up to 1.25 times the covalent radii's sum, but none is counted between a compound's cations, and only one for an H on a non-metal. Bader's charges scatter by about 0.1 e between like atoms.", "kicked_mass_Da": 35.5, "depth_of_the_Cl_under_the_highest_atom_Å": 0.0, "bonds_to_the_rest_Å": {"Cl–Al": [2.07]}, "Bader_charges_e": {"the_kicked_Cl": -0.85, "mean_of_the_atoms_that_hold_it": {"Al": 2.37}}, "the_slab's_moment_μB": 1.94}, "trials_in_r²SCAN": [{"kick_eV": 6.56, "outcome": "Cl₃Al leaves", "after_fs": 404, "steps_calculated": 126, "highest_rise_Å": 3.66, "binding_that_remains_eV": 0.04, "spare_eV": 0.07, "drift_of_the_total_energy_%_of_the_kick": 3.2}, {"kick_eV": 6.921, "outcome": "Cl₃Al leaves", "after_fs": 351, "steps_calculated": 125, "highest_rise_Å": 3.41, "binding_that_remains_eV": 0.04, "spare_eV": 0.65, "gained_by_changes_of_spin_state_eV": 0.19, "drift_of_the_total_energy_%_of_the_kick": 3.2}], "the_slowest_flight_that_left": {"about": "In r²SCAN, after the kick of 6.56 eV. The rise, the kinetic energy and the pull are along the normal, for the centre of mass of the kicked atoms with any ligands that hung on them, less any that have broken away. Their moment is that within the PAW spheres, which hold only part of it.", "columns": ["fs", "rise_Å", "kinetic_energy_eV", "the_cell's_potential_energy_eV", "pull_back_eV_per_Å", "moment_μB"], "rows": [[8.92, 0.53, 6.05, 0.47, 1.78, 0.0], [18.68, 1.06, 4.88, 1.36, 2.49, 0.0], [29.61, 1.58, 3.52, 2.18, 2.67, 0.0], [42.32, 2.08, 2.17, 2.9, 2.77, 0.0], [57.82, 2.52, 0.91, 3.43, 2.98, 0.0], [115.1, 3.04, 0.63, 3.21, 1.03, 0.0], [211.06, 3.5, 0.01, 4.08, -0.16, 0.0]], "hardest_pull_eV_per_Å": 3.3, "at_a_rise_of_Å": 2.77, "as_Cl₃Al_comes_clear": {"angle_from_the_normal_deg": 30, "kinetic_energy_of_its_sideways_motion_eV": 0.06, "kinetic_energy_of_its_rotation_and_vibration_eV": 1.33, "kinetic_energy_of_the_slab_eV": 1.51, "largest_move_of_an_atom_of_the_slab_Å": 1.57}}, "tests_of_the_method": {"The frozen removal energy in r²SCAN on a Γ-centred 3×3 mesh": {"eV": 4.84, "difference_eV": 0.11, "difference_%": 2.3}}, "structure": {"about": "In Å, with atoms counted from 0.", "cell": [[11.43, 0.0, 0.0], [-5.715, 8.082, 0.0], [0.0, 0.0, 25.6]], "symbols": ["Ni", "Ni", "Ni", "Ni", "Ni", "Ni", "Ni", "Ni", "Al", "Al", "Al", "Al", "Al", "Al", "Al", "Al", "Ni", "Ni", "Ni", "Ni", "Ni", "Ni", "Ni", "Ni", "Al", "Al", "Al", "Al", "Al", "Al", "Al", "Al", "Ni", "Ni", "Ni", "Ni", "Ni", "Ni", "Ni", "Ni", "Al", "Al", "Al", "Al", "Al", "Al", "Al", "Al", "Ni", "Ni", "Ni", "Ni", "Ni", "Ni", "Ni", "Ni", "Al", "Al", "Al", "Al", "Al", "Al", "Al", "Al", "Cl", "Cl", "Cl", "Cl", "Cl", "Cl", "Cl", "Cl", "Cl", "Cl", "Cl", "Cl", "Cl", "Cl", "Cl", "Cl"], "positions": [[-2.858, 6.062, 2.0], [0.0, 2.021, 2.0], [0.0, 6.062, 2.0], [2.858, 2.021, 2.0], [2.858, 6.062, 2.0], [5.715, 2.021, 2.0], [5.715, 6.062, 2.0], [8.572, 2.021, 2.0], [4.286, 0.0, 2.0], [1.429, 4.041, 2.0], [7.144, 0.0, 2.0], [4.286, 4.041, 2.0], [10.001, 0.0, 2.0], [7.144, 4.041, 2.0], [1.429, 0.0, 2.0], [-1.429, 4.041, 2.0], [2.858, 0.0, 4.021], [0.0, 4.041, 4.021], [5.715, 0.0, 4.021], [2.858, 4.041, 4.021], [8.572, 0.0, 4.021], [5.715, 4.041, 4.021], [0.0, 0.0, 4.021], [-2.858, 4.041, 4.021], [4.286, 2.021, 4.021], [1.429, 6.062, 4.021], [7.144, 2.021, 4.021], [4.286, 6.062, 4.021], [-1.429, 2.021, 4.021], [-4.286, 6.062, 4.021], [1.429, 2.021, 4.021], [-1.429, 6.062, 4.021], [2.852, 1.985, 6.011], [0.029, 6.017, 6.071], [5.698, 2.076, 6.091], [2.854, 6.1, 5.967], [8.63, 2.019, 6.109], [5.693, 6.025, 5.99], [-0.02, 2.005, 5.983], [-2.86, 6.095, 5.993], [4.203, 4.069, 6.145], [7.101, 0.028, 5.989], [7.163, 4.068, 6.016], [10.046, -0.044, 6.063], [-1.446, 4.045, 5.952], [1.369, -0.013, 6.12], [1.47, 3.976, 6.04], [4.332, 0.006, 6.014], [4.183, 5.893, 8.053], [5.767, -0.061, 8.028], [5.782, 3.865, 7.89], [8.461, -0.024, 7.821], [-2.826, 3.918, 7.879], [1.455, -2.039, 8.023], [-0.063, 4.158, 7.786], [-2.758, 8.106, 7.853], [7.188, 2.822, 12.785], [7.17, 1.972, 8.208], [1.157, 7.223, 12.426], [-1.254, 1.97, 8.134], [-1.494, 6.104, 8.038], [2.525, 0.935, 11.564], [1.508, 6.004, 8.03], [4.255, 1.981, 8.159], [-4.035, 8.173, 9.693], [5.753, 5.242, 9.565], [5.792, 4.361, 12.949], [0.34, 5.532, 13.306], [-1.53, 0.195, 9.497], [7.581, 2.259, 10.669], [1.25, 2.182, 12.622], [11.496, 3.001, 9.641], [9.029, 3.01, 13.72], [3.218, -0.695, 12.658], [2.613, 5.18, 9.699], [6.097, 0.981, 13.508], [-2.44, 5.14, 9.801], [4.009, 2.279, 10.498], [0.166, 7.448, 10.415], [3.232, 7.398, 12.503]], "held_atoms": [0, 1, 2, 3, 4, 5, 6, 7, 8, 9, 10, 11, 12, 13, 14, 15, 16, 17, 18, 19, 20, 21, 22, 23, 24, 25, 26, 27, 28, 29, 30, 31], "kicked_atoms": [72], "direction_of_the_kick": [0, 0, 1], "moves_of_over_0.2_Å_by_the_end_of_the_trial_at_6.56_eV": {"Al 56": [-1.05, -0.43, 3.95], "Al 57": [-0.01, -0.03, -0.21], "Al 58": [1.19, 0.58, -0.64], "Al 61": [0.11, 0.19, 0.03], "Cl 64": [0.18, -0.09, 0.2], "Cl 66": [0.9, -1.51, 5.78], "Cl 67": [0.38, 1.5, -0.3], "Cl 69": [-0.57, -0.74, -0.09], "Cl 70": [0.08, 0.2, 0.03], "Cl 72": [-5.11, -0.85, 2.58], "Cl 73": [0.34, 0.49, 0.24], "Cl 74": [-0.04, 0.29, 0.27], "Cl 75": [0.45, 1.23, 1.35], "Cl 76": [-0.27, -0.29, -0.03], "Cl 78": [-0.51, -0.56, -0.64], "Cl 79": [1.09, 0.91, 0.11]}}, "run_times": ["r²SCAN relaxation in VASP, 2 runs (80 atoms): 3,308 to 3,717 s each on 32 vCPUs (Intel Xeon).", "single point in VASP (r²SCAN), 6 runs (76 to 80 atoms): 708 to 5,183 s each on 32 vCPUs (AMD EPYC).", "single points of a free atom or molecule in VASP, in several spin states (r²SCAN), 3 runs (1 to 4 atoms): 31 to 53 s each on 16 vCPUs (AMD EPYC, Intel Xeon).", "a leg of a r²SCAN trajectory in VASP, 16 runs (80 atoms): 4,572 to 11,174 s each on 32 vCPUs (AMD EPYC, Intel Xeon).", "single points in VASP (r²SCAN, r²SCAN+rVV10, PBEsol, RPBE), 2 runs (79 to 80 atoms): 1,750 to 2,371 s each on 32 vCPUs (AMD EPYC).", "single points of a free atom or molecule in VASP, in several spin states (r²SCAN, r²SCAN+rVV10, PBEsol, RPBE) (1 atoms): 41 s on 16 vCPUs (AMD EPYC).", "r²SCAN single point in VASP, with Bader's charges by critic2 (80 atoms): 697 s on 32 vCPUs (AMD EPYC)."]}